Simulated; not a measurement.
{"formula": "SrBi2Ta2O9", "space_group": "Cmc2_1", "property": "a dopant's or impurity's charge states, levels and formation energy", "of": {"defect": "Mo on Bi's site"}, "series": ["Guests on Bi's site in SrBi2Ta2O9 (Cmc2_1)", "Mo on Bi's site in different crystals"], "results": {"r²SCAN": {"method": {"name": "r²SCAN supercell at one k-point, searched from several starting structures in PBEsol, corrected for its size, and set against HSE06's band edges, with the energies of the states that are stable or nearly so from a larger supercell of 252 atoms", "program": "VASP 6.6.1 for the supercells and the alignment of the band edges, and our DFT code for the host's permittivities, gap in HSE06 and competing phases, with our own scripts for the search, the relaxations and the size correction", "known_error": "As it's run here, against 33 measured levels of 4d and 5d metals on a site (21 in Si or Ge), this method was 0.18 eV off on average, or 14% of the gap (35% at worst), and mostly too high, where guessing mid-gap is 26% off. Any that it didn't find in the gap (5) count as at its edge. That passed our mark. The tests of the method as it's run here weren't blind: the calculation, and our rules for which values count, were refined after results on those cases had been seen, though nothing was fitted to them. Formation energies were checked only for 8 interstitial 3d metals in Si, and were 0.43 eV (16%) from measured ones on average, and mostly too low.", "formation_energies": "They are VASP's, all lowered by 0.10 eV, which is our DFT code's difference from it on single points at a charge of +3, each with its own elements. That is because VASP's PAW files here are lighter."}, "values": {"host_band_gap_in_HSE06_eV": 3.77, "stable_charges": [3, 2, 1, 0], "further_charges_may_be_stable": true, "transition_levels": [{"charges": "+3/+2", "above_valence_band_eV": 2.68, "below_conduction_band_eV": 1.08}, {"charges": "+2/+1", "above_valence_band_eV": 2.69, "below_conduction_band_eV": 1.07}, {"charges": "+1/0", "above_valence_band_eV": null, "below_conduction_band_eV": null}], "formation_energy_with_fermi_level_at_valence_band_top_eV": {"+3": -5.27, "+2": -2.59, "+1": 0.11, "0": null}, "formation_energy_with_fermi_level_in_mid_gap_eV": 0.38, "growth_for_these_energies": {"favours_the_defect": "most", "chemical_potentials_from_elements_at_0_K_eV": {"Mo": -2.57, "Bi": 0.0}, "in_equilibrium_with": ["elemental Bi", "solid BiTaO₄ from the Materials Project", "solid SrMoO₄ from the Materials Project", "solid SrTa₂O₆ from the Materials Project"]}, "unpaired_electrons": {"+3": 0, "+2": 1, "+1": 2}, "capture_of_a_carrier": {"charge_before": 2, "captures": "hole", "zero_phonon_line_eV": 2.68, "relaxation_energy_eV": 1.35, "mean_phonon_energy_meV": null, "huang_rhys_factor": null, "classical_barrier_to_nonradiative_capture_eV": null, "emission_peak_if_radiative_eV": 1.34, "emission_width_at_300_K_eV": null}}, "bader_charges": {"method": "Bader's partition of r²SCAN's density in our DFT code, on VASP's structures and spins, in units of e. They are usually much smaller than formal charges.", "by_the_cell's_charge": {"+3": {"guest": 2.78, "atom_that_it_replaces": 1.98, "nearest_neighbours": [{"element": "O", "count": 4, "mean_charge": -1.06, "in_the_perfect_crystal": -1.23}]}, "+2": {"guest": 2.53, "atom_that_it_replaces": 1.98, "nearest_neighbours": [{"element": "O", "count": 5, "mean_charge": -1.15, "in_the_perfect_crystal": -1.23}]}, "+1": {"guest": 2.28, "atom_that_it_replaces": 1.98, "nearest_neighbours": [{"element": "O", "count": 6, "mean_charge": -1.2, "in_the_perfect_crystal": -1.23}]}}}, "second_code": {"method": "Our DFT code repeated the stable states in r²SCAN as single points on VASP's structures and spins, with its own PAW files and its own energies of the elements. It then searched each for a lower electronic state, with the spin free and the atoms held. The structures, the band edges, any change in a larger supercell and any hydrogen-like estimate are taken from the first calculation, so those aren't checked.", "levels_above_valence_band": {"(+3/+2)": {"VASP_eV": 2.68, "dft_eV": 2.69, "difference_as_percent_of_the_gap": 0.2}, "(+2/+1)": {"VASP_eV": 2.69, "dft_eV": 2.71, "difference_as_percent_of_the_gap": 0.4}}, "formation_energy_from_the_elements_in_mid_gap": {"VASP_eV": -2.09, "dft_eV": -2.2, "difference_as_percent": -4.9}, "search_by_charge": {"+3": "It found no state more than 0.05 eV lower.", "+2": "It found no state more than 0.05 eV lower.", "+1": "It found no state more than 0.05 eV lower."}}, "g0w0": {"method": "Our DFT code ran G₀W₀ from r²SCAN, without spin–orbit coupling, on the host's own cell, with a k-mesh of 5×5×2, and on the defect's closed shells, with the supercell's 112 sites and one k-point. A closed shell's quasiparticle gives the level with the atoms held, and our own code corrects that for the cell's size, taking its charge as a point. VASP's energy of the relaxation that follows is added where an electron leaves, and subtracted where one arrives. A level that takes several electrons at once is the mean of its steps. These levels weren't converged in the cell's size or checked against measurements, and a d or f level can depend strongly on the functional from which G₀W₀ starts.", "host's_gap_eV": 4.11, "levels": {"(+3/+2)": {"r²SCAN's_level_as_percent_of_HSE06's_gap": 71, "G₀W₀'s_level_above_its_valence_band_eV": 2.7, "as_percent_of_its_gap": 66, "steps": [{"from_charge": 3, "to_charge": 2, "G₀W₀'s_level_with_the_atoms_held_eV": 3.75, "r²SCAN's_relaxation_energy_eV": 0.95, "change_in_a_larger_supercell_eV": -0.1}]}}}}, "HSE06": {"method": {"name": "HSE06 supercell at one k-point, with the atoms relaxed from where r²SCAN left them after a search in PBEsol, and also from where the other hybrid did, and corrected for its size, with r²SCAN's changes of energy in a larger supercell of 252 atoms", "program": "Our DFT code, after the semilocal runs in VASP 6.6.1, with our own scripts for the search, the relaxations and the size correction", "known_error": "As it's run here, against 33 measured levels of 4d and 5d metals on a site (21 in Si or Ge), this method was 0.12 eV off on average, or 10% of the gap (32% at worst), and mostly too high, where guessing mid-gap is 26% off. Any that it didn't find in the gap (6) count as at its edge. That passed our mark. The tests of the method as it's run here weren't blind: the calculation, and our rules for which values count, were refined after results on those cases had been seen, though nothing was fitted to them."}, "values": {"host_band_gap_eV": 3.76, "stable_charges": [3, 2, 1, 0], "transition_levels": [{"charges": "+3/+2", "above_valence_band_eV": 2.49, "below_conduction_band_eV": 1.27}, {"charges": "+2/+1", "above_valence_band_eV": 2.7, "below_conduction_band_eV": 1.06}, {"charges": "+1/0", "above_valence_band_eV": 2.76, "below_conduction_band_eV": 0.99}], "capture_of_a_carrier": {"charge_before": 2, "captures": "hole", "zero_phonon_line_eV": 2.49, "relaxation_energy_eV": 1.48, "mean_phonon_energy_meV": null, "huang_rhys_factor": null, "classical_barrier_to_nonradiative_capture_eV": null, "emission_peak_if_radiative_eV": 1.01, "emission_width_at_300_K_eV": null}}}, "DD-RSH-CAM": {"method": {"name": "DD-RSH-CAM supercell at one k-point, with the atoms relaxed from where r²SCAN left them after a search in PBEsol, and also from where the other hybrid did, and corrected for its size, with r²SCAN's changes of energy in a larger supercell of 252 atoms", "program": "Our DFT code, after the semilocal runs in VASP 6.6.1, with our own scripts for the search, the relaxations and the size correction", "known_error": "As it's run here, against 31 measured levels of 4d and 5d metals on a site (21 in Si or Ge), this method was 0.17 eV off on average, or 13% of the gap (32% at worst), and mostly too high, where guessing mid-gap is 25% off. Any that it didn't find in the gap (6) count as at its edge. That passed our mark. It gave no value for 2 more. The tests of the method as it's run here weren't blind: the calculation, and our rules for which values count, were refined after results on those cases had been seen, though nothing was fitted to them."}, "values": {"host_band_gap_eV": 4.43, "stable_charges": [3, 2, 0], "further_charges_may_be_stable": true, "transition_levels": [{"charges": "+3/+2", "above_valence_band_eV": 2.64, "below_conduction_band_eV": 1.79}, {"charges": "+2/0", "above_valence_band_eV": 2.97, "below_conduction_band_eV": 1.47}], "capture_of_a_carrier": {"charge_before": 2, "captures": "hole", "zero_phonon_line_eV": 2.64, "relaxation_energy_eV": 1.4, "mean_phonon_energy_meV": null, "huang_rhys_factor": null, "classical_barrier_to_nonradiative_capture_eV": null, "emission_peak_if_radiative_eV": 1.23, "emission_width_at_300_K_eV": null}}}}, "agreement": "The functionals r²SCAN, HSE06 and DD-RSH-CAM agree that this defect can turn positive (a donor level), but not on its charges: in r²SCAN and HSE06 it is stable at a charge of +3, +2, +1 and 0; in DD-RSH-CAM at +3, +2 and 0. A level counts here however deep it is, and needn't dope the crystal. Further charges may be stable in r²SCAN and DD-RSH-CAM. Of the levels that can be compared, (+3/+2) differs most: r²SCAN, HSE06 and DD-RSH-CAM put it 71%, 66% and 60% of the way up their gaps, and differ by 11% of the gap. Levels that aren't settled in r²SCAN are left out of this comparison, and may differ more. These results aren't independent: the hybrids start from r²SCAN's structures and spins, or from each other's, and try no other charge, and r²SCAN takes HSE06's band edges.", "formation_energy_from_the_elements_in_mid_gap": {"about": "The guest comes from its element at 0 K, and any atom that it replaces returns to its own, so no compound limits their chemical potentials. The Fermi level is in the middle of HSE06's gap, and each method has its own lowest charge there. The elements have r²SCAN's structures and magnetic orders in each method, but for weak moments and moves worth under 0.05 eV, and any change that r²SCAN found in a larger supercell is added in each. Unless it's noted otherwise, the r²SCAN and rev-vdW-DF2 values are VASP's, shifted by our DFT code's difference from it on single points in r²SCAN. The HSE06 value comes from the same code and supercells as its levels, with no dispersion forces. The rev-vdW-DF2 value comes from single points in VASP on r²SCAN's structures and spins, at each charge within 0.5 eV of the lowest in r²SCAN. HSE06's and rev-vdW-DF2's formation energies haven't been checked against measurements. HSE06's value rests on elemental Mo, and a hybrid is poorly suited to a metal with partly filled d bands.", "r²SCAN": {"program": "VASP, shifted towards our DFT code", "charge": 3, "energy_eV": -2.2}, "HSE06": {"program": "our DFT code", "charge": 3, "energy_eV": -2.2, "by_charge_with_fermi_level_at_valence_band_top_eV": {"+3": -7.83, "+2": -5.34, "+1": -2.65, "0": 0.12}}, "rev-vdW-DF2": {"program": "VASP, shifted towards our DFT code", "charge": 3, "energy_eV": -1.85}, "agreement": {"on_the_sign": "they agree", "spread_eV": 0.35, "spread_as_percent_of_the_mean_size": 17}}, "explaining_quantities": {"about": "These are for the first supercell, and the charges that came out stable, except those whose energy is only an estimate. Each functional relaxes from the last one's structure, and stops once it's predicted to gain under 8 meV more (16 in r²SCAN, after its first step), so distances may be a few hundredths of an Å off its own minimum, or still the last one's. One k-point can split bonds that should be equal, by as much as 6% for a soft centre in a narrow gap, and so a splitting of that size doesn't show a real distortion. A guest's move off its site may be false too. Orbitals are Kohn–Sham ones at the supercell's one k-point, which misses the band edges, and count from that functional's own valence-band top with no correction for the cell's charge, so they aren't transition levels. The nearest atoms needn't all be bonded.", "host_band_edges_on_r²SCAN's_structure_with_the_mean_potentials_aligned": {"r²SCAN": {"valence_band_top_eV": 0.0, "conduction_band_bottom_eV": 2.92}, "HSE06": {"valence_band_top_eV": -0.57, "conduction_band_bottom_eV": 3.2}}, "host_static_permittivity_in_r²SCAN_principal_values": [65.8, 75.7, 85.4], "r²SCAN": {"moments_and_shares": "within VASP's atomic spheres", "nearest_atoms_of_the_replaced_atom_Å": {"O": [2.18, 2.27, 2.32, 2.46, 2.53, 2.61]}, "by_charge": {"+3": {"nearest_atoms_Å": {"O": [1.68, 1.84, 1.91, 1.92, 2.09, 2.64]}, "guest_off_its_site_Å": 0.86, "largest_move_of_a_host_atom_Å": 2.18, "the_cell's_moment_μB": 0, "highest_filled_orbital": {"eV": -0.05, "percent_on_the_guest": 0}, "lowest_empty_orbital": {"eV": 2.69, "percent_on_the_guest": 68}}, "+2": {"nearest_atoms_Å": {"O": [1.82, 1.89, 1.97, 2.09, 2.14, 2.4]}, "guest_off_its_site_Å": 0.36, "largest_move_of_a_host_atom_Å": 0.94, "the_cell's_moment_μB": 1, "moment_on_the_guest_μB": 0.84, "highest_filled_orbital": {"eV": 1.52, "percent_on_the_guest": 68}, "lowest_empty_orbital": {"eV": 2.74, "percent_on_the_guest": 65}}, "+1": {"nearest_atoms_Å": {"O": [1.97, 2.04, 2.09, 2.12, 2.13, 2.21]}, "guest_off_its_site_Å": 0.25, "largest_move_of_a_host_atom_Å": 0.59, "the_cell's_moment_μB": 2, "moment_on_the_guest_μB": 1.67, "highest_filled_orbital": {"eV": 1.64, "percent_on_the_guest": 68}, "lowest_empty_orbital": {"eV": 3.05, "percent_on_the_guest": 62}}}}, "HSE06": {"moments_and_shares": "Hirshfeld's and Voronoi's, in our DFT code", "nearest_atoms_of_the_replaced_atom_Å": {"O": [2.13, 2.23, 2.31, 2.39, 2.55]}, "by_charge": {"+3": {"nearest_atoms_Å": {"O": [1.66, 1.81, 1.89, 1.9, 2.09]}, "guest_off_its_site_Å": 0.88, "largest_move_of_a_host_atom_Å": 2.24, "the_cell's_moment_μB": 0, "highest_filled_orbital": {"eV": -0.09, "percent_on_the_guest": 0}, "lowest_empty_orbital": {"eV": 3.77, "percent_on_the_guest": 53}}, "+2": {"nearest_atoms_Å": {"O": [1.75, 1.87, 1.91, 2.08, 2.1]}, "guest_off_its_site_Å": 0.45, "largest_move_of_a_host_atom_Å": 1.06, "the_cell's_moment_μB": 1, "moment_on_the_guest_μB": 0.81, "highest_filled_orbital": {"eV": 1.32, "percent_on_the_guest": 53}, "lowest_empty_orbital": {"eV": 4.14, "percent_on_the_guest": 10}}, "+1": {"nearest_atoms_Å": {"O": [1.95, 2.02, 2.08, 2.11, 2.11, 2.23]}, "guest_off_its_site_Å": 0.25, "largest_move_of_a_host_atom_Å": 0.64, "the_cell's_moment_μB": 2, "moment_on_the_guest_μB": 1.64, "highest_filled_orbital": {"eV": 1.46, "percent_on_the_guest": 54}, "lowest_empty_orbital": {"eV": 4.05, "percent_on_the_guest": 44}}, "0": {"nearest_atoms_Å": {"O": [1.97, 2.09, 2.13, 2.14, 2.15]}, "guest_off_its_site_Å": 0.37, "largest_move_of_a_host_atom_Å": 0.28, "the_cell's_moment_μB": 3, "moment_on_the_guest_μB": 2.49, "highest_filled_orbital": {"eV": 1.87, "percent_on_the_guest": 63}, "lowest_empty_orbital": {"eV": 4.11, "percent_on_the_guest": 0}}}}, "DD-RSH-CAM": {"moments_and_shares": "Hirshfeld's and Voronoi's, in our DFT code", "nearest_atoms_of_the_replaced_atom_Å": {"O": [2.11, 2.2, 2.31, 2.34, 2.57]}, "by_charge": {"+3": {"nearest_atoms_Å": {"O": [1.64, 1.79, 1.88, 1.89, 2.07]}, "guest_off_its_site_Å": 0.94, "largest_move_of_a_host_atom_Å": 2.31, "the_cell's_moment_μB": 0, "highest_filled_orbital": {"eV": -0.1, "percent_on_the_guest": 0}, "lowest_empty_orbital": {"eV": 4.61, "percent_on_the_guest": 52}}, "+2": {"nearest_atoms_Å": {"O": [1.73, 1.86, 1.89, 2.05, 2.05]}, "guest_off_its_site_Å": 0.51, "largest_move_of_a_host_atom_Å": 1.1, "the_cell's_moment_μB": 1, "moment_on_the_guest_μB": 0.83, "highest_filled_orbital": {"eV": 1.14, "percent_on_the_guest": 49}, "lowest_empty_orbital": {"eV": 4.84, "percent_on_the_guest": 0}}, "0": {"nearest_atoms_Å": {"O": [1.96, 2.07, 2.12, 2.14, 2.15]}, "guest_off_its_site_Å": 0.38, "largest_move_of_a_host_atom_Å": 0.27, "the_cell's_moment_μB": 3, "moment_on_the_guest_μB": 2.53, "highest_filled_orbital": {"eV": 1.56, "percent_on_the_guest": 60}, "lowest_empty_orbital": {"eV": 4.79, "percent_on_the_guest": 0}}}}}, "structure": {"host": {"relaxed_in": "r²SCAN", "relaxed_by": "our DFT code", "cell": {"a": 25.143, "b": 5.553, "c": 5.558}, "sites": [["Sr", "4a", 0, 0.2478, 0], ["Bi", "8b", 0.1999, 0.2819, 0.0875], ["Ta", "8b", 0.0833, 0.2521, 0.4973], ["O", "4a", 0, 0.2068, 0.4833], ["O", "8b", 0.0675, 0.4914, 0.7453], ["O", "8b", 0.0836, 0.0127, 0.2263], ["O", "8b", 0.1567, 0.317, 0.4776], ["O", "8b", 0.2503, 0.0204, 0.2961]], "starting_structure": "a measured one from the Crystallography Open Database"}, "defect_in_r²SCAN": {"supercell_vectors_Å": [[0.0, 0.0, -11.117], [0.0, 11.105, -5.558], [12.571, -2.776, 0.0]], "the_16_nearest_atoms_from_the_guest_by_charge_Å": {"+3": [["O", -1.67, 0.13, -0.11], ["O", 0.49, 1.27, 1.23], ["O", 0.39, -1.44, 1.19], ["O", 0.54, 1.11, -1.46], ["O", 0.51, -1.48, -1.39], ["O", 2.61, -0.37, -0.21], ["Bi", 1.79, -0.42, -2.83], ["Bi", 1.75, -2.89, 0.26], ["O", -1.89, 0.25, 2.86], ["Bi", 1.82, 3.03, 0.22], ["Bi", 1.82, -0.37, 3.12], ["Bi", -0.69, 2.47, -2.78], ["O", -1.88, 0.22, -3.28], ["O", -1.91, -3.35, -0.37], ["Bi", -0.87, 2.38, 3.09], ["Bi", -0.89, -3.09, -2.5]], "+2": [["O", -1.41, -0.15, 1.14], ["O", 0.99, 1.22, 1.04], ["O", 0.96, -1.36, 1.04], ["O", 0.89, 1.07, -1.56], ["O", 0.66, -1.43, -1.46], ["O", -1.4, 1.82, -0.7], ["O", 3.3, -0.65, -0.73], ["Bi", 2.12, -2.8, -0.15], ["Bi", 2.09, -0.36, -2.85], ["Bi", 2.24, -0.37, 2.77], ["Bi", 2.26, 2.82, -0.14], ["Bi", -0.39, 2.34, -2.81], ["Bi", -0.27, 2.51, 2.76], ["O", -1.4, 0.16, -3.52], ["O", -1.44, -3.46, -0.73], ["O", -3.48, -1.69, 0.63]], "+1": [["O", 1.05, 1.21, 1.15], ["O", -1.29, -0.11, 1.58], ["O", 0.99, -1.43, 1.16], ["O", 1.04, 1.08, -1.5], ["O", 0.75, -1.44, -1.38], ["O", -1.3, 1.68, -0.58], ["O", 3.41, -0.67, -0.61], ["Bi", 2.19, -0.4, -2.75], ["Bi", 2.22, -2.79, 0.0], ["Bi", 2.32, 2.72, -0.04], ["Bi", -0.24, 2.31, -2.77], ["Bi", 2.28, -0.4, 2.79], ["O", -1.3, 0.13, -3.43], ["Bi", -0.16, 2.43, 2.77], ["Ta", -3.11, -0.33, 2.16], ["O", -3.32, -1.71, 0.73]]}}}, "notes": {"on all the methods": ["Charges from +3 to −1 were calculated, in a supercell of 112 atoms whose images lie 11.1 Å apart. There, at one mean-value k-point, away from Γ, VASP relaxed 62 defect structures with PBEsol, and then, with r²SCAN, the best at each charge that the defect held. A relaxation stops, often at its first step in the second functional, once it is predicted to gain under 4 meV more in the first or 8 meV in the second (16 after its first step), and that gain is counted. One that runs out of steps may have up to 50 meV left. The size correction (after Kumagai and Oba) uses a static permittivity of 66 to 85 by axis. Of the structures in PBEsol, 28 began from random distortions, at charges of +3, +2 and +1. Where PBEsol left other forms near the best there, the lowest few were relaxed in r²SCAN too. Last, three in PBEsol began from the best structure of a nearby charge. That stage, with its finds carried to nearby charges, lowered the first supercell's own state by 0.42 eV at +3. Since the first supercell's size can decide between close structures, three more of them, at charges of +3 and +2, were relaxed in r²SCAN in a larger one too. No clearly lower state came of that.", "Only the nearest neighbours are listed, so longer bonds may be left out.", "Every value leaves out spin–orbit coupling, which in r²SCAN narrows the host's gap by 0.02 eV (1%).", "The host was relaxed with its symmetry kept. On a coarser k-mesh that both codes took, VASP's gap with the supercell's PAW files differs from our DFT code's in HSE06 by −0.061 eV (−1.6%), and in DD-RSH-CAM by −0.062 eV (−1.4%). The conduction-band bottom is set by our DFT code's gap, so depths below it from VASP's cells would change by as much against VASP's own.", "DD-RSH-CAM's share of exact exchange comes from the electronic permittivity in r²SCAN, and wasn't made self-consistent. Fitted to the screening in the random-phase approximation on r²SCAN's bands, its inverse range is 1.40 Å⁻¹.", "The search can still miss a lower structure. In 91 settled defects of a random sample, twelve further random starting structures at each charge that they held lowered the least energy at some Fermi level by over 0.1 eV in 11, in r²SCAN's first supercell. The median of those falls was 0.4 eV (17% of the gap), and the largest 1.9 eV. Counting unstable charges too, 27 of 424 states fell by over 0.1 eV. This record's values include no such further random structures.", "At a charge of +3, the stage with random starts replaced the search's earlier state, for a gain of under 0.5 eV. That earlier state may not have gone on to any larger supercell or hybrid, where it could be the lower. ", "To scale any error here, 0.1 eV is 2.7% of this crystal's gap in HSE06. The tests and other runs of ours that the methods' notes cite mostly used earlier builds of the programs."], "on r²SCAN": ["Aligned by the mean electrostatic potential, HSE06's valence-band top lies 0.57 eV below r²SCAN's, and its conduction-band bottom 0.28 eV above r²SCAN's, whose gap is 2.92 eV with the supercell's settings. Unless it is said below, a deep level stays put while those edges move, so its depth changes by that edge's shift.", "With r²SCAN, VASP also relaxed the states that are stable or nearly so in a larger supercell, of 252 atoms whose images lie 15.1 Å apart, and corrected them likewise. That changed their energies by +0.10 eV at +3, 0.00 eV at +2 and +0.03 eV at +1. The results include those changes, while the structures and the relaxation that follows a capture are the first cell's. Any other charge takes the change of the nearest one that was repeated. Counting from the valence-band top, the first cell alone gave (+3/+1) at 2.72 eV; (+1/0) not settled. A still larger cell might move the formation energy by up to as much again, either way.", "The level (+1/0) isn't given: a further electron may well be held like the one before it, but this method can't show how deeply. It isn't known whether the defect can turn negative.", "At a charge of +3, it has 4 O at 1.68 to 1.92 Å, where Bi had 5 O at 2.16 to 2.55 Å (of which 1 O is now 3.43 Å away), and lies 0.9 Å off the site, and one O atom has moved 2.2 Å towards the defect's site. At a charge of +2, with one unpaired electron and 83% of the atoms' spin on one Mo, it has 6 O at 1.82 to 2.40 Å, where Bi had 5 O at 2.16 to 2.55 Å, and lies 0.4 Å off the site, and one O atom has moved 0.9 Å towards the defect's site. At a charge of +1, with two unpaired electrons and 89% of the atoms' spin on one Mo, it has 6 O at 1.97 to 2.21 Å, where Bi had 5 O at 2.16 to 2.55 Å, and lies 0.3 Å off the site.", "At a charge of +2 the defect can capture a hole from the valence-band top, which frees 2.68 eV. The atoms then rearrange, by 18.9 amu^½ Å in mass-weighted distance, and give 1.35 eV to phonons, so the emission peaks at 1.34 eV. Of that relaxation, 0.31 eV is the correction for the cell's size, mostly for the ions' polarisation beyond it. The motion and its forces are only those within the cell. An atom moves by 1.5 Å or more, even to the nearest copy of the final structure. Any error in HSE06's gap passes into these energies. So this capture's relaxation probably includes a step from one well to another, which one pair of parabolas doesn't describe, and no phonon energy, Huang–Rhys factor, barrier or width is given. This isn't the light of a transition within Mo's own d or f shells, which wasn't calculated. The hole is taken from its band's edge, though by this method it first traps itself in this crystal, by 0.61 eV, which would lower the zero-phonon line by as much. In our tests of an earlier version of this method in GaN, emission peaks were 0.15 to 0.9 eV too low, or 4 to 26% of its gap.", "Where Mo has a partly filled d or f shell, its levels are less sure, since r²SCAN misplaces such a shell. At a charge of −1 a state with four unpaired electrons lay lowest in PBEsol, but had some of its charge in a band. So the one that was kept, with no unpaired electrons, may be an excited state, and that charge more stable than it seems.", "These numbers aren't settled, and are only for information. With the Fermi level at the valence-band top, the formation energy came out at 3.87 eV or less at a charge of 0. A bound isn't a run's energy, but that of the next charge with a weakly bound carrier added.", "No formation energy is given at a charge of −1, where the spin that lay lowest in PBEsol had some of its charge in a band, so that the one that was kept may be an excited state.", "O₂ is taken as no richer than at 1000 K and 1 bar, and all else is at 0 K. With the Fermi level less than 1.76 eV above the valence-band top its energy is below zero, so it would form until it had pushed the Fermi level back.", "The charge +2 is stable by only 0.01 eV, which is within this method's error, so it may not be stable at all. In such a compound of Bi and Ta, HSE06's gap may be too wide as well as too narrow, and the levels' depths err with it. The edges' error also passes into the formation energies of charged states, and of those with a shallow or localised carrier.", "The chemical potentials rest on energies at 0 K in r²SCAN, by our DFT code, of the elements, the host and any competing phases, each relaxed within its symmetry and searched for lower magnetic states in small cells. Those phases were picked from lists of known and predicted crystals by earlier calculations and learned potentials' estimates, so one may have been missed. Unmeasured cells that seem to be only the host with a little of the guest weren't counted."], "on HSE06": ["Our DFT code then relaxed the perfect cell and eight of the defect's structures in HSE06, on the same lattice. The perfect cell's atoms moved by up to 0.07 Å, which gained 0.29 eV, and the defect's structures were given the same moves beforehand. The valence-band top and the gap of 3.76 eV are HSE06's by our DFT code for the crystal's own cell, whose atoms were relaxed likewise, but on a k-mesh and with its symmetry kept. That narrowed the gap by 0.01 eV.", "At each structure's end our DFT code searched for a lower electronic state, with the net spin free. The atoms were held in that search, so it can miss a state that is lower only once they have moved. For the states that count it found none more than 0.03 eV lower.", "At a charge of +2 the defect was also relaxed from the structure and spin that it has in DD-RSH-CAM, which gave no clearly lower state that it holds tightly. At a charge of −1 the defect was also relaxed from the structure and spin that it has in DD-RSH-CAM, which gave the state that counts, whose gain on relaxing is from there.", "With r²SCAN, VASP also relaxed the states that are stable or nearly so in a larger supercell, of 252 atoms whose images lie 15.1 Å apart, and corrected them likewise. That changed their energies by +0.10 eV at +3, 0.00 eV at +2 and +0.03 eV at +1. HSE06 wasn't run in that cell, and its energies at those charges are given the same changes. Any other charge takes the change of the nearest one that was repeated.", "As the Fermi level rises through the gap, the defect's charge goes from +3 to +2, then +1, then 0. (+3/+2) lies 2.49 eV above the valence-band top and 1.27 eV below the conduction-band bottom. (+2/+1) lies 2.70 eV above the valence-band top and 1.06 eV below the conduction-band bottom. (+1/0) lies 2.76 eV above the valence-band top and 0.99 eV below the conduction-band bottom. No negative state was found to be stable in the gap (though the crossing (0/−1) lies only 0.47 eV inside the conduction band).", "Counting from the valence-band top, the study from r²SCAN's energies, in HSE06's gap of 3.77 eV on r²SCAN's structure, has (+3/+2) at 2.68 eV; (+2/+1) at 2.70 eV; (+1/0) not settled.", "At a charge of +3, it has 4 O at 1.66 to 1.90 Å, where Bi had 5 O at 2.12 to 2.57 Å (of which 1 O is now 3.44 Å away), and lies 0.9 Å off the site, and one O atom has moved 2.2 Å towards the defect's site. At a charge of +2, with one unpaired electron and 77% of the atoms' spin on one Mo, it has 5 O at 1.75 to 2.10 Å, where Bi had 5 O at 2.12 to 2.57 Å (of which 1 O is now 2.85 Å away), and lies 0.5 Å off the site, and one O atom has moved 1.1 Å towards the defect's site. At a charge of +1, with two unpaired electrons and 82% of the atoms' spin on one Mo, it has 6 O at 1.95 to 2.23 Å, where Bi had 5 O at 2.12 to 2.57 Å, and lies 0.3 Å off the site. At a charge of 0, with three unpaired electrons and 83% of the atoms' spin on one Mo, it has 5 O at 1.97 to 2.15 Å, where Bi had 5 O at 2.12 to 2.57 Å, and lies 0.4 Å off the site.", "The defect's own relaxation in HSE06 gained 0.24 eV at +3, 0.19 eV at +2, 0.08 eV at +1, 1.21 eV at 0 and 0.05 eV at −1.", "At a charge of +2 the defect can capture a hole from the valence-band top, which frees 2.49 eV. The atoms then rearrange, by 20.1 amu^½ Å in mass-weighted distance, and give 1.48 eV to phonons, so the emission peaks at 1.01 eV. Of that relaxation, 0.38 eV is the correction for the cell's size, mostly for the ions' polarisation beyond it. The motion and its forces are only those within the cell. An atom moves by 1.5 Å or more, even to the nearest copy of the final structure. Any error in HSE06's gap passes into these energies. So this capture's relaxation may include a step from one well to another, which one pair of parabolas doesn't describe, and no phonon energy, Huang–Rhys factor, barrier or width is given. This isn't the light of a transition within Mo's own d or f shells, which wasn't calculated. This hybrid's light, as it's calculated here, wasn't checked against measurement.", "Where Mo has a partly filled d or f shell, its levels are less sure, since its starting structures and spins come from semilocal functionals, and a hybrid too can misplace such a shell.", "The charges +2 and +1 are stable by 0.10 eV at most, which is within this method's error, so they may not all be stable. In such a compound of Bi and Ta, HSE06's gap may be too wide as well as too narrow, and the levels' depths err with it."], "on DD-RSH-CAM": ["Our DFT code then relaxed the perfect cell and seven of the defect's structures in DD-RSH-CAM, on the same lattice. The perfect cell's atoms moved by up to 0.13 Å, which gained 1.06 eV, and the defect's structures were given the same moves beforehand. The valence-band top and the gap of 4.43 eV are DD-RSH-CAM's by our DFT code for the crystal's own cell, whose atoms were relaxed likewise, but on a k-mesh and with its symmetry kept. That narrowed the gap by 0.03 eV. DD-RSH-CAM's share of exact exchange falls from 100% at short range to 19% at long range, which is the inverse of the crystal's electronic permittivity, and is half way between at 0.3 Å. Where a band edge is made of d levels whose shell isn't full, DD-RSH-CAM's gap can be far too wide: by 1 to 3 eV in the monoxides from MnO to NiO (Liu et al., 2020, J. Phys.: Condens. Matter 32, 015502). In our tests it is 0.7 eV too wide in TiO₂, whose shell is empty, and in LiCoO₂, whose cobalt has no moment, it is 6.5 eV where HSE06 gives 4.2.", "At each structure's end our DFT code searched for a lower electronic state, with the net spin free. The atoms were held in that search, so it can miss a state that is lower only once they have moved. At a charge of −1 the state that counts is that search's, with four unpaired electrons, and lies 1.94 eV below the state with no net spin from which the search began, which is part of its gain on relaxing.", "At a charge of +2 the defect was also relaxed from the structure and spin that it has in HSE06, which gave no clearly lower state that it holds tightly.", "With r²SCAN, VASP also relaxed the states that are stable or nearly so in a larger supercell, of 252 atoms whose images lie 15.1 Å apart, and corrected them likewise. That changed their energies by +0.10 eV at +3, 0.00 eV at +2 and +0.03 eV at +1. DD-RSH-CAM wasn't run in that cell, and its energies at those charges are given the same changes. Any other charge takes the change of the nearest one that was repeated.", "As the Fermi level rises through the gap, the defect's charge goes from +3 to +2, then 0. (+3/+2) lies 2.64 eV above the valence-band top and 1.79 eV below the conduction-band bottom. (+2/0) lies 2.97 eV above the valence-band top and 1.47 eV below the conduction-band bottom. It takes more than one electron at once, but there the charge +1 lies 0.07 eV higher, so near that a negative U isn't shown. No negative state was found to be stable in the gap (though the crossing (0/−1) lies only 0.15 eV inside the conduction band).", "Counting from the valence-band top, the study from r²SCAN's energies, in HSE06's gap of 3.8 eV, has (+3/+2) at 2.68 eV; (+2/+1) at 2.70 eV; (+1/0) not settled. That puts (+3/+2) 1.08 eV and (+2/+1) 1.07 eV below HSE06's conduction-band bottom.", "At a charge of +3, it has 4 O at 1.64 to 1.89 Å, where Bi had 4 O at 2.09 to 2.32 Å (of which 1 O is now 3.47 Å away), and lies 0.9 Å off the site, and one O atom has moved 2.3 Å towards the defect's site. At a charge of +2, with one unpaired electron and 77% of the atoms' spin on one Mo, it has 5 O at 1.73 to 2.05 Å, where Bi had 4 O at 2.09 to 2.32 Å, and lies 0.5 Å off the site, and one O atom has moved 1.1 Å towards the defect's site. At a charge of 0, with three unpaired electrons and 84% of the atoms' spin on one Mo, it has 5 O at 1.96 to 2.15 Å, where Bi had 4 O at 2.09 to 2.32 Å, and lies 0.4 Å off the site.", "The defect's own relaxation in DD-RSH-CAM gained 0.74 eV at +3, 0.42 eV at +2, 0.21 eV at +1, 1.46 eV at 0 and 2.59 eV at −1.", "At a charge of +2 the defect can capture a hole from the valence-band top, which frees 2.64 eV. The atoms then rearrange, by 21.2 amu^½ Å in mass-weighted distance, and give 1.40 eV to phonons, so the emission peaks at 1.23 eV. Of that relaxation, 0.42 eV is the correction for the cell's size, mostly for the ions' polarisation beyond it. The motion and its forces are only those within the cell. An atom moves by 1.5 Å or more, even to the nearest copy of the final structure. Any error in DD-RSH-CAM's gap passes into these energies. So this capture's relaxation may include a step from one well to another, which one pair of parabolas doesn't describe, and no phonon energy, Huang–Rhys factor, barrier or width is given. This isn't the light of a transition within Mo's own d or f shells, which wasn't calculated. This hybrid's light, as it's calculated here, wasn't checked against measurement.", "Where Mo has a partly filled d or f shell, its levels are less sure, since its starting structures and spins come from semilocal functionals, and a hybrid too can misplace such a shell.", "These further numbers aren't settled. Another state at a charge of −1 isn't counted, since some of the charge is in a band. If it is counted, then by DD-RSH-CAM's own states, at +3, +2, +1, 0 and −1, (0/−1) lies 0.10 eV below the conduction-band bottom. The energy of so spread an electron depends on the cell. At its one k-point, the perfect crystal's lowest empty level lies 0.37 eV above the conduction-band bottom, and the electron gains up to 0.30 eV by exchange with itself."]}, "run_times": ["HSE06 single point, with a search for lower states, in our DFT code, 2 runs (112 atoms): 836 to 852 s each on 8 vCPUs (AMD EPYC, Intel Xeon).", "HSE06 relaxation, with a search for lower states, in our DFT code, 9 runs (112 atoms): 1,200 to 27,003 s each on 8 vCPUs (AMD EPYC, Intel Xeon).", "HSE06 band edges of the host in our DFT code (28 atoms): 61 s on 16 vCPUs (AMD EPYC).", "HSE06 relaxation of the host's own cell in our DFT code (28 atoms): 318 s on 8 vCPUs (AMD EPYC).", "HSE06 band edges of the host in our DFT code (28 atoms): 111 s on 8 vCPUs (AMD EPYC).", "DD-RSH-CAM single point, with a search for lower states, in our DFT code, 2 runs (112 atoms): 643 to 1,713 s each on 8 vCPUs (AMD EPYC).", "DD-RSH-CAM relaxation, with a search for lower states, in our DFT code, 9 runs (112 atoms): 2,359 to 24,392 s each on 8 vCPUs (AMD EPYC, Intel Xeon).", "DD-RSH-CAM band edges of the host in our DFT code (28 atoms): 129 s on 16 vCPUs (AMD EPYC).", "DD-RSH-CAM relaxation of the host's own cell in our DFT code (28 atoms): 524 s on 8 vCPUs (AMD EPYC).", "DD-RSH-CAM band edges of the host in our DFT code (28 atoms): 783 s on 8 vCPUs (Intel Xeon).", "HSE06 single point of a reference in our DFT code, 2 runs (1 to 2 atoms): 21 to 30 s each on 8 vCPUs (AMD EPYC).", "r²SCAN single point, with a search for lower states, in our DFT code, 4 runs (112 atoms): 195 to 852 s each on 8 vCPUs (AMD EPYC, Intel Xeon).", "r²SCAN single point of a reference in our DFT code, 2 runs (1 to 2 atoms): 4 to 5 s each on 8 vCPUs (AMD EPYC).", "G₀W₀ of the host in our DFT code (28 atoms): 226 s on 16 vCPUs (AMD EPYC).", "G₀W₀ of a doped supercell in our DFT code (112 atoms): 438 s on 16 vCPUs (Intel Xeon)."]}